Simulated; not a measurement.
{"formula": "Gd4GaSbS9", "space_group": "Aea2", "property": "a calculation that gave no result", "of": "relaxed structure and ground state", "method": {"name": "AM05", "program": "VASP 6.6.1", "in_general": "The crystal is relaxed with density functional theory in VASP, a plane-wave PAW code, using AM05, a GGA functional, with spin. DFT starts from a learned potential's guess (PET-MAD or PET-OMat) where that lies near the starting structure, and from the starting structure too where the guess goes far. A few collinear magnetic orders are tried wherever a moment survives, and the relaxation keeps the starting symmetry unless such an order lowers it. All this is at 0 K, for perfectly ordered crystals, without zero-point energy, spin–orbit coupling, a Hubbard U or long-range dispersion forces. VASP gives the energies, forces and stresses, and our own optimiser moves the atoms and the cell, with the stress corrected for the finite cutoff."}, "notes": ["Its times may leave out other runs that it had begun."], "structure": {"relaxed_in": null, "starting_structure": "a measured one from the Crystallography Open Database", "before_relaxation": {"space_group": "Aea2", "cell": {"a": 13.573, "b": 13.896, "c": 14.098}, "sites": [["Gd", "8b", 0.101, 0.172, 0], ["Gd", "8b", 0.1039, 0.1115, 0.4466], ["Gd", "8b", 0.1817, 0.1657, 0.7164], ["Gd", "8b", 0.1859, 0.3907, 0.4893], ["Ga", "8b", 0.0923, 0.3948, 0.2267], ["Sb", "8b", 0.1127, 0.4204, 0.7597], ["S", "4a", 0, 0, 0.0077], ["S", "4a", 0, 0, 0.6365], ["S", "8b", 0.0072, 0.1948, 0.8212], ["S", "8b", 0.0677, 0.253, 0.5746], ["S", "8b", 0.0815, 0.0936, 0.2481], ["S", "8b", 0.0994, 0.41, 0.9325], ["S", "8b", 0.19, 0.3021, 0.1313], ["S", "8b", 0.1973, 0.4885, 0.314], ["S", "8b", 0.2459, 0.2342, 0.3832], ["S", "8b", 0.249, 0.0572, 0.0691]]}}, "notes_on_the_results": {"notes": ["It was stopped before it finished."]}, "run_times": {"this_calculation": ["The learned potential PET-OMat, first guess at the structure, which DFT may not use (60 atoms): 10 s on 4 vCPUs (Intel Xeon).", "VASP, AM05 single point, 15 runs (60 atoms, spin-polarised): from 12 min (4 k-points, light settings) to 51 min (3×3×3 k-mesh) on 32 vCPUs, summing to 5.3 h.", "The learned potential PET-OMat, finite-difference Hessian to precondition DFT's relaxation (60 atoms): 14 s on 4 vCPUs (Intel Xeon).", "VASP, AM05 relaxation (60 atoms, 4 k-points, spin-polarised, 4 steps): 60 min on 32 vCPUs (Intel Xeon).", "VASP, AM05 single point with band energies, unfinished (60 atoms, 3×3×3 k-mesh, spin-polarised): 10 h on 32 vCPUs (AMD EPYC).", "Together these used 522 vCPU-hours."]}}